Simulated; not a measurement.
{"formula": "Sr2VO3(PO4)", "space_group": "Cm", "property": "dielectric response", "method": {"name": "r²SCAN perturbation theory, at 0 K", "program": "dft", "known_error": "In our tests against measurements, in r²SCAN, electronic permittivities under 5, in transition metals' compounds, were typically 10% off (4 crystals), and static ones under 20 were 4% off (85, mostly measured at room temperature)."}, "notes": ["The indices and the reflectance, at normal incidence, hold well below the gap and above the vibrations, and the polarisability is by Clausius and Mossotti's relation. A single permittivity is a mean over directions, and the single index and the reflectance follow from the mean electronic permittivity. The principal indices are listed lowest first, and the birefringence is their spread.", "Tensors have x along a and y in the plane of a and b, and a Born tensor is that of the atom at its site's listed position, with a row for each direction of the field. An element's sites are numbered in the structure's order.", "The listed frequencies are harmonic, at Γ and transverse, with each degenerate set given once. Stability away from Γ wasn't calculated.", "The static permittivity is for a cell that keeps its shape, so it leaves out any part from a piezoelectric strain.", "The remaining notes are on the crystal's structure and ground state.", "In our tests on thirteen oxides of pentavalent V, the gap in r²SCAN was from 13% narrower than the measured one to 30% wider, and more often wider."], "values": {"static_permittivity": 7.68, "electronic_permittivity": 2.94, "ionic_permittivity": 4.74, "refractive_index": 1.71, "principal_refractive_indices": [1.7, 1.703, 1.739], "birefringence": 0.039, "reflectance_below_the_gap": 0.069, "electronic_polarisability_Å3_per_formula_unit": 16.1, "static_permittivity_tensor": [[7.95, 0, -0.7], [0, 7.24, 0], [-0.7, 0, 7.85]], "electronic_permittivity_tensor": [[3.02, 0, 0], [0, 2.89, 0], [0, 0, 2.9]], "born_charges_e": [{"site": "Sr", "mean": 2.65, "tensor": [[2.63, -0.1, 0.12], [-0.33, 2.74, -0.06], [0.14, -0.24, 2.57]]}, {"site": "V", "mean": 3.61, "tensor": [[3.71, 0, 0.01], [0, 3.42, 0], [-0.1, 0, 3.69]]}, {"site": "P", "mean": 3.92, "tensor": [[4.66, 0, -0.33], [0, 3.51, 0], [-0.17, 0, 3.59]]}, {"site": "O1", "mean": -1.79, "tensor": [[-1.52, 0, -1.11], [0, -1.03, 0], [-1.15, 0, -2.82]]}, {"site": "O2", "mean": -2.05, "tensor": [[-4.35, 0, 0.89], [0, -0.79, 0], [0.86, 0, -1.02]]}, {"site": "O3", "mean": -1.81, "tensor": [[-1.84, 0, -0.81], [0, -1.43, 0], [-0.56, 0, -2.16]]}, {"site": "O4", "mean": -1.82, "tensor": [[-1.67, 0.29, 0.28], [0.04, -2.14, -0.66], [0.11, -0.73, -1.64]]}, {"site": "O5", "mean": -1.77, "tensor": [[-1.29, 0.31, 0.27], [0.25, -2.44, -1.18], [0.31, -1.23, -1.58]]}], "infrared_active_frequencies_cm-1": [57, 106, 110, 111, 142, 153, 154, 162, 183, 198, 213, 252, 278, 313, 318, 351, 391, 406, 429, 439, 519, 544, 618, 842, 857, 867, 967, 997, 1062, 1074], "permittivity_that_each_adds": [0.01, 0.36, 0.58, 0.07, 0.0, 0.02, 1.2, 0.02, 0.24, 0.46, 0.36, 0.18, 0.0, 0.01, 0.02, 0.0, 0.07, 0.0, 0.22, 0.0, 0.02, 0.03, 0.08, 0.22, 0.16, 0.19, 0.06, 0.01, 0.07, 0.08], "other_optical_frequencies_cm-1": [], "highest_polar_longitudinal_frequency_cm-1": 1132}, "structure": {"cell": {"a": 7.415, "b": 9.676, "c": 4.862, "beta": 100.67}, "sites": [["Sr", "4b", 0, 0.1964, 0], ["V", "2a", 0.2993, 0, 0.5773], ["P", "2a", 0.7253, 0, 0.412], ["O", "2a", 0.1497, 0, 0.2742], ["O", "2a", 0.5287, 0, 0.5021], ["O", "2a", 0.8671, 0, 0.6824], ["O", "4b", 0.2346, 0.3686, 0.2395], ["O", "4b", 0.267, 0.1428, 0.7602]], "relaxed_in": "r²SCAN", "starting_structure": "a calculated one from the Open Quantum Materials Database"}, "ground_state": {"method": "r²SCAN", "program": "dft", "energy_above_hull_meV_per_atom": 37, "magnetic_order": "none"}, "notes_on_the_results": {"notes": ["Of the 4.74 that the ions add to the mean permittivity, 1.20 comes from the vibration at 154 cm⁻¹ (kinetic energy 49% Sr and 35% O), 0.58 from that at 110 cm⁻¹ (74% O and 20% Sr) and 0.46 from that at 198 cm⁻¹ (48% Sr, 34% O and 11% V). The lowest vibration that adds 0.1 or more is at 106 cm⁻¹ (85% O and 12% Sr), and adds 0.36. The polar vibrations' mean frequency, weighted by what each adds and taken over inverse squares, is 166 cm⁻¹.", "The lowest optical vibration's kinetic energy is 84% Sr and 13% O, and the highest one's 57% O and 43% P."]}, "run_times": {"this_property": ["r²SCAN DFPT Γ-point phonons, permittivity and Born charges with their ground state (11 atoms, 48 k-points, further k-points of its own for the field's response): 47 s on 16 vCPUs (Intel Xeon)."]}}